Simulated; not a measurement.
{"formula": "Sc2PdAl", "space_group": "P4/mmm", "property": "orbital make-up of the electronic states", "method": {"name": "r²SCAN, with Löwdin's projections of the states", "program": "our DFT code", "known_error": "In our tests on 61 crystals, our DFT code and VASP agreed within 0.05 eV on a centre and 1 point on a share nine times in ten, but another choice of orbitals often changes a share by 10 to 60% of itself, and typically moves a centre by 0.1 eV, or by 0.3 for an early metal's d and 0.7 for a metal's p."}, "notes": ["Our DFT code projects the states on free atoms' orbitals, made orthogonal by Löwdin's method, and our own script averages over energy, so counts and shares are approximate.", "A shell's centre is the mean energy of the middle 80% of its filled states, over all its element's atoms, and its marks are the means around their 10% and 90% points. Its count includes its share of the bonds, so a formally empty shell has one too.", "Energies are from the Fermi level, and states are counted down to −12 eV, or −17 for Sc 3d and Al 3p. A shell may have gaps between its marks, so its centre is a mean and needn't be a level. Weight in a distant band can pull a mark far out, and the centre too.", "Densities of states are of both spins, and are converged to about 5%, except beside narrow peaks and in dips. Those at the Fermi level are averaged over about 0.1 eV, so beside a steep edge they take in its tail.", "The rest of the states lies in shells that aren't named, such as most elements' outer s, or in no orbital, as between the atoms. Most metals' empty p shells aren't projected on, so their neighbours' counts and shares take in part of that weight.", "The d shell of Sc is wide enough to take in part of the neighbours' states, so its weight in the filled states and at the Fermi level can be too high."], "values": {"filled_shells": {"Sc 3d": {"electrons_per_atom": 1.8, "centre_eV": -2.11, "lower_mark_eV": -4.6, "upper_mark_eV": -0.3}, "Pd 4d": {"electrons_per_atom": 9.3, "centre_eV": -3.72, "lower_mark_eV": -4.4, "upper_mark_eV": -2.7}, "Al 3p": {"electrons_per_atom": 2.5, "centre_eV": -2.56, "lower_mark_eV": -5.4, "upper_mark_eV": -0.8}}, "states_at_the_fermi_level_per_eV_per_atom": 0.4, "mean_states_per_eV_per_atom_in_ranges_from_the_fermi_level": {"−1.5 to 0 eV": 0.5, "−0.3 to 0 eV": 0.46, "0 to 0.3 eV": 0.42, "0 to 1.5 eV": 1.04}, "shares_at_the_fermi_level_percent": {"Sc 3d": 59, "Al 3p": 14, "Pd 4d": 11, "the rest": 17}, "states_at_the_fermi_level_per_eV_per_atom_of_its_element": {"Sc 3d": 0.47, "Pd 4d": 0.17, "Al 3p": 0.22}}, "structure": {"cell": {"a": 3.365, "c": 6.57}, "sites": [["Sc", "2g", 0, 0, 0.2397], ["Pd", "1c", 0.5, 0.5, 0], ["Al", "1d", 0.5, 0.5, 0.5]], "relaxed_in": "r²SCAN", "starting_structure": "a calculated one from the Alexandria database"}, "ground_state": {"method": "r²SCAN", "program": "our DFT code", "energy_above_hull_meV_per_atom": 19, "magnetic_order": "none"}, "notes_on_the_results": {"notes": ["Within 1.5 eV of the Fermi level the density of states, per eV and atom and averaged over about 0.1 eV, is highest (1.56) at the upper end of that range. Within 1.5 eV of the Fermi level it is lowest (0.39) at +0.05 eV."]}, "run_times": {"this_property": ["Our DFT code, r²SCAN single point with density of states (4 atoms, 726 k-points, 4,000-point k-mesh for the density of states): 21 s on 4 vCPUs (AMD EPYC)."]}}